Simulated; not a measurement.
{"material": "amorphous Zr₅₂Ta₃₈Al₁₀ oxide", "family": "amorphous high-κ oxides", "design": {"base": "Zr", "second": "Ta", "second_percent": 38, "third": "Al", "third_percent": 10, "fourth": null, "fourth_percent": 0, "nitrogen": 0}, "nominal_atomic_percent": {"Al": 3.18, "O": 68.15, "Ta": 12.1, "Zr": 16.56}, "method": "The learned potential PET-MAD-S 1.6 cooled 6 melts of about 102 atoms (starting temperature 4100 to 4500 K) at 91 to 98 K/ps, with its pressure corrected to DFT's, to 45% of their starting temperature, and then to 300 K in a few ps. r²SCAN+rVV10 then relaxed each glass's atoms and volume at 0 K. Springs kept the hot anions from pairing. So fast a quench leaves more disorder than a real glass has, and the composition may really crystallise or unmix. VASP then calculated the cells in r²SCAN+rVV10 at one k-point, without spin. A cell counts as relaxed if no force is over 0.15 eV/Å. A learned potential proposes how the ions follow a strain or a field, and directions in which it slides are pinned. That can leave one cell's modulus a fifth too high. The moduli are Voigt's averages, an upper bound. Neighbours are counted within 1.32 times the cation's usual distance to its three nearest anions, and their means are over the cations. The mean bond length averages each kind of bond's median. The formation energy is from the elements' crystals and molecules, whose runs had their own cutoff and k-meshes, with no correction. The electrons' responses are plain r²SCAN's. The spectrum is of independent electrons on a finer mesh, with the empty bands raised by HSE06's shift. Tauc's line is fitted where α is 30,000 to 200,000 per cm, and no gap is given where it ends well below the cells' lowest transitions. The index is at 633 nm, from ε∞ in a finite field, with that spectrum's dispersion.", "check_against_measurements": {"summary": "Against measurements on dense films and bulk glasses of oxides and oxynitrides, this method's mean error, and its root-mean-square error in a change, were: density 1% low and 5% (45 cases); Young's modulus 18% low and 21% (29 cases); index 1% high and 3% (34 cases); dielectric constant κ 3% low and 37% (76 cases); Tauc gap 13% low and 23% (31 cases, and 1 with no value). Over amorphous materials of all sorts, they were 1% high and 2% for 50 bond lengths, and 1% high and 13% for 53 coordination numbers. No formation energy or thermal conductivity was compared.", "properties": {"density": {"bar": "met", "least_change_taken_as_resolved": "12%"}, "Young's modulus": {"bar": "missed, with an error in a change of 21% (23% among films), against a bar of 11% and 64% for predicting no change", "least_change_taken_as_resolved": "26%"}, "refractive index": {"bar": "missed, with an error in a change of 4.1% among films, against a bar of 3.5% and 19% for predicting no change", "least_change_taken_as_resolved": "7%"}, "dielectric constant κ": {"bar": "missed, with an error in a change of 37% (45% among films), against a bar of 15% and 90% for predicting no change", "least_change_taken_as_resolved": "57%"}, "Tauc gap": {"bar": "missed, with an error in a change of 23%, against a bar of 9% and 39% for predicting no change", "least_change_taken_as_resolved": "26%"}, "mean bond length": {"bar": "missed, with an error in a change of 2.7% among films, against a bar of 2% and 22% for predicting no change", "least_change_taken_as_resolved": "4%"}, "mean coordination number": {"bar": "missed, with an error in a change of 13% (15% among films), against a bar of 10% and 69% for predicting no change", "least_change_taken_as_resolved": "17%"}}}, "known_limit": "In the comparison with measurements, five of nine films with much La or Zr had a calculated κ of 1.6 to 1.8 times the measured one, though two of LaLuO₃ had a third too little. So a rise in κ that comes from adding either may not be real.", "density_g_per_cm3": {"mean": 6.334, "standard_error": 0.041, "cells": 6}, "youngs_modulus_gpa": {"mean": 116.481, "standard_error": 6.377, "cells": 6}, "refractive_index": {"mean": 2.121, "standard_error": 0.007, "cells": 4}, "static_dielectric_constant": {"mean": 19.438, "standard_error": 0.694, "cells": 4}, "tauc_gap_ev": {"mean": 4.918, "standard_error": 0.073, "cells": 4}, "mean_coordination": {"mean": 6.0, "standard_error": 0.032, "cells": 6}, "mean_bond_length_angstrom": {"mean": 2.05, "standard_error": 0.001, "cells": 6}, "formation_energy_ev_per_atom": {"mean": -3.356, "standard_error": 0.008, "cells": 6}, "reuss_lower_bound_on_youngs_modulus_gpa": 105.566, "neighbours": {"Al": {"O": {"number": 4.6, "median_distance_angstrom": 1.803}}, "O": {"Al": {"number": 0.221, "median_distance_angstrom": 1.803}, "Ta": {"number": 1.024, "median_distance_angstrom": 1.978}, "Zr": {"number": 1.561, "median_distance_angstrom": 2.132}}, "Ta": {"O": {"number": 5.77, "median_distance_angstrom": 1.978}}, "Zr": {"O": {"number": 6.446, "median_distance_angstrom": 2.132}}}, "spectrum": {"note": "Near and below the gap it includes the defect states that so fast a quench leaves.", "photon_energy_ev": [3.9, 4.4, 4.9, 5.4, 5.9, 6.4, 6.9, 7.4, 7.9], "epsilon_2": [0.0, 0.0, 0.047, 0.497, 1.928, 3.858, 5.056, 5.52, 5.405]}, "notes_on_the_results": {"remarks": ["HSE06's highest filled and lowest empty levels at Γ, which may be a defect's, lie 4.80, 4.62, 5.15, 4.71 eV apart in the cells. It puts the six levels on each side of the gap 1.09 eV further apart, on average, than r²SCAN does.", "Tauc's line is fitted to the cells' mean r²SCAN spectrum of independent electrons, raised by that much, where α is 30,000 to 200,000 cm⁻¹. α first reaches 10,000 cm⁻¹ at 5.05 eV and 100,000 cm⁻¹ at 5.60 eV.", "The cells' own indices are 2.121, 2.141, 2.107, 2.114, and those cells' mean density is 6.364 g/cm³."]}, "run_times": ["melt and quench on the learned potential PET-MAD-S 1.6 (with VASP's single points, to correct its pressure), 6 runs (97 to 104 atoms): 5,026 to 9,504 s each on 4 vCPUs (AMD EPYC).", "r²SCAN+rVV10 relaxation in VASP, 6 runs (97 to 104 atoms): 320 to 1,723 s each on 16 vCPUs (AMD EPYC, Intel Xeon).", "r²SCAN response to a field in VASP, 4 runs (97 to 104 atoms): 1,457 to 2,438 s each on 16 vCPUs (AMD EPYC).", "r²SCAN+rVV10 force constants in VASP, 4 runs (97 to 104 atoms): 453 to 1,020 s each on 16 vCPUs (AMD EPYC, Intel Xeon).", "r²SCAN+rVV10 elastic constants in VASP, 6 runs (97 to 104 atoms): 924 to 1,767 s each on 16 vCPUs (AMD EPYC, Intel Xeon).", "HSE06 levels in VASP, 4 runs (97 to 104 atoms): 206 to 435 s each on 16 vCPUs (AMD EPYC).", "r²SCAN optical spectrum in VASP, 4 runs (97 to 104 atoms): 909 to 1,387 s each on 16 vCPUs (AMD EPYC, Intel Xeon)."]}